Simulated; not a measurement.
{"formula": "Al2SnS4", "space_group": "Cccm", "property": "electronic permittivity and Born charges", "method": {"name": "HSE06 perturbation theory, with the ions held, on the structure from r²SCAN", "program": "dft", "known_error": "In our tests of HSE06 on 19 crystals without moments, the electronic permittivity was typically 2% from the measured one, and at worst 35% too low."}, "notes": ["The indices and the reflectance, at normal incidence, hold well below the gap and above the vibrations, and the polarisability is by Clausius and Mossotti's relation. A single permittivity is a mean over directions, and the single index and the reflectance follow from the mean electronic permittivity. The principal indices are listed lowest first, and the birefringence is their spread.", "Tensors have x along a and y in the plane of a and b, and a Born tensor is that of the atom at its site's listed position, with a row for each direction of the field. An element's sites are numbered in the structure's order.", "The values leave out spin–orbit coupling.", "The remaining notes are on the crystal's structure and ground state.", "The gap in r²SCAN is typically 20 to 30% too narrow, by our tests."], "caution": "Some of these results are doubtful; see the notes after them.", "structure": {"cell": {"a": 5.939, "b": 10.338, "c": 10.358}, "sites": [["Al", "8l", 0.0013, 0.2622, 0], ["Sn", "4a", 0, 0, 0.25], ["S", "8k", 0.25, 0.25, 0.1651], ["S", "8l", 0.2312, 0.9141, 0]], "relaxed_in": "r²SCAN", "starting_structure": "a guess, made by putting other elements into another crystal's structure, and relaxing or resizing it with learned potentials"}, "values": {"electronic_permittivity": 6.44, "refractive_index": 2.54, "principal_refractive_indices": [2.417, 2.575, 2.619], "birefringence": 0.202, "reflectance_below_the_gap": 0.189, "electronic_polarisability_Å3_per_formula_unit": 24.5, "electronic_permittivity_tensor": [[5.84, 0, 0], [0, 6.86, 0], [0, 0, 6.63]], "born_charges_e": [{"site": "Al", "mean": 2.52, "tensor": [[3.33, -0.7, 0], [-0.02, 2.15, 0], [0, 0, 2.09]]}, {"site": "Sn", "mean": 4.44, "tensor": [[2.74, 0, 0], [0, 5.26, 0], [0, 0, 5.33]]}, {"site": "S1", "mean": -2.35, "tensor": [[-2.37, -0.71, 0], [-0.97, -2.38, 0], [0, 0, -2.31]]}, {"site": "S2", "mean": -2.39, "tensor": [[-2.33, 0.59, 0], [0.34, -2.4, 0], [0, 0, -2.44]]}]}, "ground_state": {"method": "r²SCAN", "program": "dft", "energy_above_hull_meV_per_atom": 38, "magnetic_order": "none"}, "notes_on_the_results": {"notes": ["The structure's stability wasn't tested in HSE06. In r²SCAN a vibration at Γ is imaginary, at 66i cm⁻¹."]}, "run_times": {"this_property": ["HSE06 single point (14 atoms, 18 k-points): 15 s on 16 vCPUs (Intel Xeon).", "HSE06 DFPT permittivity and Born charges with their ground state (14 atoms, 18 k-points, further k-points of its own for the field's response): 2.5 min on 16 vCPUs (Intel Xeon).", "Together these used 43 vCPU-minutes."]}}